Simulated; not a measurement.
{"formula": "La3YBi2", "space_group": "P-4m2", "property": "Bader charges", "method": {"name": "r²SCAN+rVV10, with Bader's analysis of the density", "program": "our DFT code", "known_error": "In our tests on over 100 crystals, our DFT code's and VASP's mean charges of an element differed by 0.01 e in the median, and by about 0.3 e at most, in perchlorates, where our DFT code's match a calculation with all the electrons."}, "notes": ["Sites are numbered by element in the order of the structure's list, and are given only where an element's atoms differ by 0.05 e or more.", "A Bader charge is not an oxidation state: in a salt it's usually smaller, and in an alloy it also counts how the atoms share the space.", "Our own script averages the atoms' charges, and gives any maximum of the density on a bond between two like atoms of a non-metal or metalloid to those atoms.", "Electrons between the atoms, as in an electride, count as an atom's unless the density has a maximum there.", "The values leave out spin–orbit coupling."], "caution": "The crystal's structure or ground state is in some doubt; see the notes after the results.", "values": {"mean_charges_e": {"La": 1.0, "Y": 0.62, "Bi": -1.82}, "charges_of_unlike_sites_e": {"La1": 0.54, "La2": 1.24}, "mean_basin_volumes_Å3": {"La": 28.8, "Y": 25.7, "Bi": 44.6}}, "structure": {"cell": {"a": 4.69, "c": 9.154}, "sites": [["La", "1a", 0, 0, 0], ["La", "2g", 0, 0.5, 0.357], ["Y", "1b", 0.5, 0.5, 0], ["Bi", "2g", 0, 0.5, 0.7293]], "relaxed_in": "r²SCAN+rVV10", "starting_structure": "a calculated one from the Alexandria database"}, "ground_state": {"method": "r²SCAN+rVV10", "program": "our DFT code", "energy_above_hull_meV_per_atom": 44, "magnetic_order": "ferrimagnetic", "kind_of_order_is_decided_in_this_method": false}, "notes_on_the_results": {"notes": ["The remaining notes are on the crystal's structure and ground state.", "The magnetic order is undecided, since the lowest states are too close to rank with confidence. DFT often gives a metal weak moments that the real one lacks, so this one's may not be real."]}, "run_times": {"this_property": ["Our DFT code, r²SCAN+rVV10 single point with Bader charges, 2 runs (6 atoms, 432 k-points, spin-polarised): 2.3 to 6.9 min each on 4 vCPUs (AMD EPYC)."]}}